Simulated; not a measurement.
{"formula": "Co2FeSi", "space_group": "Fm-3m", "property": "relaxed structure and ground state", "method": {"name": "vdW-DF3-opt2", "program": "VASP 6.6.1", "in_general": "The crystal is relaxed with density functional theory in VASP, a plane-wave PAW code, using vdW-DF3-opt2, a nonlocal van der Waals functional, with spin. DFT starts from a learned potential's guess (PET-MAD or PET-OMat) where that lies near the starting structure, and from the starting structure too where the guess goes far. A few collinear magnetic orders are tried wherever a moment survives, and the relaxation keeps the starting symmetry unless such an order lowers it. All this is at 0 K, for perfectly ordered crystals, without zero-point energy, spin–orbit coupling or a Hubbard U. VASP gives the energies, forces and stresses, and our own optimiser moves the atoms and the cell, with the stress corrected for the finite cutoff.", "caveats": ["This functional's exchange is a GGA's, which makes a magnetic insulator's gap far too narrow, or closes it. In our test rev-vdW-DF2 gave NiCl₂ 1.0 eV, where HSE06 gave 4.2."]}, "notes": ["This functional's exchange is a GGA's, which makes a magnetic insulator's gap far too narrow, or closes it. In our test rev-vdW-DF2 gave NiCl₂ 1.0 eV, where HSE06 gave 4.2."], "structure": {"cell": {"a": 5.586}, "sites": [["Co", "8c", 0.25, 0.25, 0.25], ["Fe", "4a", 0, 0, 0], ["Si", "4b", 0.5, 0.5, 0.5]], "relaxed_in": "vdW-DF3-opt2", "starting_structure": "a calculated one from the Materials Project", "before_relaxation": {"space_group": "Fm-3m", "cell": {"a": 5.599}, "sites": [["Co", "8c", 0.25, 0.25, 0.25], ["Fe", "4a", 0, 0, 0], ["Si", "4b", 0.5, 0.5, 0.5]]}}, "values": {"volume_Å3_per_atom": 10.9, "density_g_per_cm3": 7.69, "formation_energy_eV_per_atom": -0.336, "band_gap_eV": 0.0, "magnetic_order": "ferromagnetic", "net_spin_moment_μB_per_formula_unit": 5.36, "largest_atomic_spin_moment_μB": 2.72}, "notes_on_the_results": {"notes": ["Relaxed Co₂FeSi: space group Fm-3m, 4 atoms in the primitive cell, 10.90 Å³ per atom, 7.69 g/cm³", "Neighbours: Co has 4 Fe at 2.42 Å, 4 Si at 2.42 Å and 6 Co at 2.79 Å. Fe has 8 Co at 2.42 Å and 6 Si at 2.79 Å. Si has 8 Co at 2.42 Å and 6 Fe at 2.79 Å. The shortest Fe–Fe distance is 3.95 Å and Si–Si 3.95 Å.", "Formation energy: −0.336 eV per atom, from ferromagnetic hcp Co (space group P6_3/mmc), ferromagnetic bcc Fe (space group Im-3m) and Si (space group Fd-3m).", "Magnetism: ferromagnetic, with a net moment of 5.36 μB per formula unit (μ₀M = 1.432 T). The moments within atomic spheres, whose radii are about 0.4 of each atom's shortest bond and so grow with it, are Co 1.33, Fe 2.72 μB.", "This is the lowest state found from nine collinear starts. On the structure relaxed from parallel spins, rougher runs with fewer k-points give the states these energies in meV per Co or Fe atom, by the share of pairs that are opposed: parallel, 0; 1/4 of Co–Fe at 2.42 Å and 1/3 of Co–Co at 2.80 Å (1.0 μB on Co), +75; 1/4 of Co–Fe at 2.42 Å and half of Co–Co at 2.80 Å (0.9 μB on Co), +84. With each relaxed and with the full k-points, the best other state of short period lies 76 meV per Co or Fe atom higher. An order that turns over less often, as with two layers up and two down, or unevenly, as with one spin in four, lies closer to parallel spins, at +64 meV per Co or Fe atom with the full k-points, but isn't counted as the best other state. The list leaves out further states, from +122 up.", "Band gap (vdW-DF3-opt2): none, so it is a metal. The density of states at the Fermi level, averaged over about 0.1 eV, is 0.90 per eV per atom. Its spin polarisation is 59%, in favour of the minority spin."]}, "run_times": {"this_calculation": ["VASP, vdW-DF3-opt2 single point, 10 runs: from 22 s (4 atoms, 8×8×8 k-mesh, light settings) to 3.2 min (8 atoms, 256 k-points, spin-polarised, light settings) on 16 vCPUs, summing to 14 min.", "VASP, vdW-DF3-opt2 single point, 2 runs (16 atoms, spin-polarised): 4.0 min (128 k-points, light settings) and 7.2 min (280 k-points) on 32 vCPUs.", "The learned potential PET-OMat, finite-difference Hessian to precondition DFT's relaxation, 6 runs: from 7 s (4 atoms) to 14 s (8 atoms) on 4 vCPUs, summing to 50 s.", "VASP, vdW-DF3-opt2 relaxation, 5 runs (spin-polarised): from 1.8 min (4 atoms, 432 k-points, 3 steps) to 18 min (8 atoms, 216 k-points, 6 steps) on 16 vCPUs, summing to 34 min.", "VASP, vdW-DF3-opt2 relaxation (16 atoms, 108 k-points, spin-polarised, 6 steps): 15 min on 32 vCPUs (Intel Xeon).", "VASP, vdW-DF3-opt2 single point with band energies (4 atoms, 14×14×14 k-mesh, bands at 96 k-points, spin-polarised): 75 s on 16 vCPUs (AMD EPYC).", "Together these used 27 vCPU-hours."]}}